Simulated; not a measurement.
{"material": "VIr on SiGe(001)", "family": "metallic compounds on silicon and germanium", "design": {"semiconductor": "SiGe", "face": "(001)", "contact": "VIr"}, "name": "VIr on SiGe(001)", "semiconductor": "SiGe", "semiconductor_face": "(001)", "contact": "VIr", "contact_structure": "relaxed from COD 2310206", "contact_space_group": "Cmmm", "spin": "none, so any magnetic order is left out", "terminating_element": null, "segregated_element": null, "method": "Periodic cells of alternating semiconductor and contact, each with two interfaces and its own orientation of the contact, which takes the strain. The learned potential PET-MAD chose each cell's endings and arrangement. Our DFT code then relaxed all but the semiconductor's middle in r²SCAN (PAW, 480 eV). A barrier joins r²SCAN's Fermi level to the bulk's HSE06 band edges through the electrostatic potential in that middle, with spin–orbit coupling in the valence edge. It and the interface energy are means of the cell's two interfaces. The interface energy is against the bulk semiconductor and the strained contact, whose strain energy is the learned potential's, at the chemical potentials given, and against the pure element for any added atoms. A relaxation has settled once its forces are under 0.12 eV/Å and the next step promises under 0.03 eV, or once they are under 0.35 eV/Å and two steps have gained under 0.03 eV.", "check_against_measurements": {"summary": "This method failed its comparison with measurements on such contacts. Against published barriers of 12 compound contacts on Si and Ge, half of them sputtered nitrides and most with one reading, it was 0.30 eV off (root mean square). The difference between two contacts was 0.36 eV off, which is worse than the 0.26 eV of predicting none, and had the right sign in only 7 of 18 pairs that differ by 0.2 eV or more. Three of the nitrides, including the worst miss, had an amorphous layer at the interface, which the calculation lacks, but it fails without them too. SiGe and interface energies are unchecked. So these values are this method's, and aren't known to be a real contact's.", "properties": {}}, "notes": ["every interface is clean and at 0 K; the search lets the outer 3 to 4 Å of each crystal mix, which for a reactive metal can take up most or all of the contact, as that may be only 11 Å thick", "the search is short and can miss the lowest arrangement, and the barriers have no image lowering or band bending", "the k-mesh is shifted to leave out the zone's centre, so states at a band's very edge aren't sampled; a negative barrier means that the Fermi level lies in the band, and its size is rough", "VASP supplied the band edges' small steps from the k-mesh to the true extrema, and the spin–orbit shift", "SiGe is an ordered crystal, which stands for the alloy with equal parts"], "caution": "Some of these results are doubtful; see the notes after them.", "electron_barrier_eV": 0.71, "hole_barrier_eV": 0.33, "hse06_band_gap_eV": 1.03, "interface_energy_J_per_m2": 0.61, "values_are": "means over the cells", "cells_without_a_result": 0, "barrier_standard_error_eV": 0.11, "barrier_standard_error_is": "from the difference between a cell's two interfaces", "chemical_potentials_against_the_elements_eV": {"Si": 0.01, "Ge": 0.01, "V": -0.61, "Ir": -0.61}, "cells": [{"contact_face": "(010)", "contact_strains_percent": [-1.4, -3.5], "area_angstrom2": 61.5, "formula": "Ge35Ir40Si36V32", "electron_barrier_eV": 0.75, "hole_barrier_eV": 0.28, "interface_energy_J_per_m2": 0.4, "rough_electron_barriers_at_the_semiconductors_upper_and_lower_faces_from_the_field_in_its_middle_eV": [0.92, 0.59], "k_mesh": [4, 4, 1], "largest_force_eV_per_angstrom": 0.273, "relaxation_settled": true, "thickest_mixed_layer_angstrom": 0.0, "contact_atoms": 72, "contact_atoms_over_3.6_angstrom_from_the_semiconductors": 47, "structure_from_the_learned_potential": {"lattice_angstrom": [[7.841, 0.0, 0.0], [0.0, 7.841, 0.0], [-1.928, -0.033, 39.997]], "species": ["V", "V", "V", "V", "V", "V", "V", "V", "Ir", "Ir", "Ir", "Ir", "Ir", "Ir", "Ir", "Ir", "Si", "Si", "Si", "Si", "Ge", "Ge", "Ge", "Ge", "Si", "Si", "Si", "Si", "Ge", "Ge", "Ge", "Ge", "Si", "Si", "Si", "Si", "Ge", "Ge", "Ge", "Ge", "Si", "Si", "Si", "Si", "Ge", "Ge", "Ge", "Ge", "Si", "Si", "Si", "Si", "Ge", "Ge", "Ge", "Ge", "Si", "Si", "Si", "Si", "Ge", "Ge", "Ge", "Ge", "Si", "Si", "Si", "Si", "Ge", "Ge", "Ge", "Ge", "Si", "Si", "Si", "Si", "Ge", "Ge", "Ge", "Ge", "Ge", "Ge", "Ge", "Si", "Si", "Si", "Si", "Ir", "Ir", "Ir", "Ir", "Ir", "Ir", "Ir", "Ir", "V", "V", "V", "V", "V", "V", "V", "V", "Ir", "Ir", "Ir", "Ir", "Ir", "Ir", "Ir", "Ir", "V", "V", "V", "V", "V", "V", "V", "V", "Ir", "Ir", "Ir", "Ir", "Ir", "Ir", "Ir", "Ir", "V", "V", "V", "V", "V", "V", "V", "V", "Ir", "Ir", "Ir", "Ir", "Ir", "Ir", "Ir", "Ir"], "cartesian_positions_angstrom": [[0.091, 0.239, -15.058], [7.744, 3.69, -15.057], [4.049, 3.941, -15.047], [3.792, 7.821, -15.049], [2.16, 5.984, -14.985], [5.677, 5.784, -14.984], [1.955, 1.832, -14.918], [5.88, 2.091, -14.917], [1.96, 3.94, -13.43], [5.875, 7.829, -13.426], [7.839, 5.885, -13.634], [3.917, 1.964, -13.212], [1.96, 7.82, -13.188], [5.879, 3.947, -13.187], [3.918, 5.884, -13.134], [7.839, 1.964, -13.1], [7.729, 7.673, -11.937], [0.106, 4.098, -11.936], [3.796, 3.903, -11.853], [4.035, 0.025, -11.851], [7.844, 1.965, -10.498], [3.921, 5.883, -10.392], [3.922, 1.964, -10.384], [7.842, 5.887, -10.312], [5.919, 1.977, -9.076], [1.926, 1.952, -9.075], [5.864, 5.864, -9.002], [1.98, 5.907, -9.002], [1.961, 3.911, -7.654], [5.881, 7.858, -7.653], [5.882, 3.903, -7.624], [1.96, 7.866, -7.624], [3.913, 3.912, -6.245], [3.926, 0.011, -6.245], [0.007, 3.919, -6.245], [-0.007, 0.004, -6.245], [3.921, 5.881, -4.852], [3.921, 1.96, -4.852], [0.0, 5.881, -4.852], [0.0, 1.96, -4.852], [5.881, 1.96, -3.465], [5.881, 5.881, -3.465], [1.96, 1.96, -3.465], [1.96, 5.881, -3.465], [5.881, 3.921, -2.079], [5.881, 0.0, -2.079], [1.96, 3.921, -2.079], [1.96, 0.0, -2.079], [0.0, 0.0, -0.693], [0.0, 3.921, -0.693], [3.921, 0.0, -0.693], [3.921, 3.921, -0.693], [0.0, 1.96, 0.693], [0.0, 5.881, 0.693], [3.921, 1.96, 0.693], [3.921, 5.881, 0.693], [1.96, 5.881, 2.079], [1.96, 1.96, 2.079], [5.881, 5.881, 2.079], [5.881, 1.96, 2.079], [1.96, 0.0, 3.465], [1.96, 3.921, 3.465], [5.881, 0.0, 3.465], [5.881, 3.921, 3.465], [3.921, 3.921, 4.852], [3.921, 0.0, 4.852], [7.841, 3.921, 4.852], [7.841, 0.0, 4.852], [3.932, 5.876, 6.163], [3.895, 1.962, 6.199], [7.852, 5.876, 6.295], [7.851, 1.963, 6.334], [2.045, 5.867, 7.628], [5.825, 5.871, 7.633], [5.796, 1.966, 7.66], [2.029, 1.966, 7.738], [5.209, 7.821, 8.879], [2.644, 7.788, 8.927], [5.207, 3.936, 8.919], [2.659, 3.967, 8.971], [0.043, 1.931, 10.771], [7.839, 5.819, 10.787], [3.918, 1.926, 11.0], [5.821, 7.729, 11.202], [2.051, 7.578, 11.282], [5.7, 3.932, 11.286], [2.177, 4.086, 11.373], [0.024, 3.892, 12.492], [0.02, 7.79, 12.537], [1.969, 1.916, 12.546], [5.915, 1.91, 12.581], [5.88, 5.84, 12.633], [3.939, 7.774, 12.695], [1.996, 5.843, 12.992], [3.947, 3.882, 13.004], [0.015, 1.917, 14.435], [7.663, 5.876, 14.453], [5.949, 7.815, 14.492], [3.979, 1.725, 14.475], [1.927, 0.183, 14.514], [6.143, 3.848, 14.508], [1.775, 3.689, 14.532], [4.131, 6.008, 14.547], [0.028, 7.81, 16.219], [5.916, 1.924, 16.215], [1.983, 5.849, 16.022], [3.953, 3.878, 16.028], [5.927, 5.855, 16.429], [3.961, 7.818, 16.424], [0.024, 3.878, 16.418], [1.98, 1.919, 16.418], [3.811, 5.705, 17.97], [1.893, 7.638, 18.006], [5.738, 3.786, 18.005], [7.749, 1.806, 18.041], [6.037, 0.09, 18.044], [4.047, 2.092, 18.009], [0.198, 5.946, 18.011], [2.131, 4.029, 17.977], [5.913, 5.848, 19.575], [3.957, 7.804, 19.568], [0.026, 3.892, 19.568], [1.991, 1.926, 19.564], [3.948, 3.893, 19.926], [1.999, 5.844, 19.923], [5.908, 1.933, 19.932], [0.038, 7.805, 19.942], [1.838, 3.765, 21.47], [7.724, 5.717, 21.507], [3.831, 1.785, 21.474], [5.782, 7.653, 21.497], [4.105, 5.975, 21.51], [2.146, 0.086, 21.471], [6.038, 4.049, 21.501], [0.144, 2.075, 21.477], [3.945, 3.878, 23.06], [1.993, 5.849, 23.044], [5.911, 1.93, 23.045], [0.039, 7.821, 23.054], [1.992, 1.928, 23.288], [0.035, 3.881, 23.39], [3.952, 7.818, 23.387], [5.914, 5.85, 23.432]]}, "structure_relaxed_in_r2scan": {"lattice_angstrom": [[7.841, 0.0, 0.0], [0.0, 7.841, 0.0], [-1.932, -0.04, 39.996]], "species": ["V", "V", "V", "V", "V", "V", "V", "V", "Ir", "Ir", "Ir", "Ir", "Ir", "Ir", "Ir", "Ir", "Si", "Si", "Si", "Si", "Ge", "Ge", "Ge", "Ge", "Si", "Si", "Si", "Si", "Ge", "Ge", "Ge", "Ge", "Si", "Si", "Si", "Si", "Ge", "Ge", "Ge", "Ge", "Si", "Si", "Si", "Si", "Ge", "Ge", "Ge", "Ge", "Si", "Si", "Si", "Si", "Ge", "Ge", "Ge", "Ge", "Si", "Si", "Si", "Si", "Ge", "Ge", "Ge", "Ge", "Si", "Si", "Si", "Si", "Ge", "Ge", "Ge", "Ge", "Si", "Si", "Si", "Si", "Ge", "Ge", "Ge", "Ge", "Ge", "Ge", "Ge", "Si", "Si", "Si", "Si", "Ir", "Ir", "Ir", "Ir", "Ir", "Ir", "Ir", "Ir", "V", "V", "V", "V", "V", "V", "V", "V", "Ir", "Ir", "Ir", "Ir", "Ir", "Ir", "Ir", "Ir", "V", "V", "V", "V", "V", "V", "V", "V", "Ir", "Ir", "Ir", "Ir", "Ir", "Ir", "Ir", "Ir", "V", "V", "V", "V", "V", "V", "V", "V", "Ir", "Ir", "Ir", "Ir", "Ir", "Ir", "Ir", "Ir"], "cartesian_positions_angstrom": [[0.093, 0.259, -15.059], [7.737, 3.672, -15.058], [3.988, 3.85, -15.044], [3.868, 7.918, -15.043], [2.177, 5.93, -14.909], [5.666, 5.852, -14.904], [2.085, 1.944, -14.839], [5.759, 1.973, -14.838], [1.958, 3.96, -13.296], [5.884, 7.81, -13.275], [7.842, 5.885, -13.542], [3.921, 1.963, -13.071], [1.968, 7.818, -13.19], [5.873, 3.951, -13.188], [3.92, 5.885, -13.137], [7.842, 1.964, -13.154], [7.792, 7.75, -11.884], [0.059, 4.02, -11.891], [3.83, 3.935, -11.786], [4.0, -0.008, -11.781], [7.842, 1.965, -10.481], [3.921, 5.882, -10.354], [3.92, 1.965, -10.365], [7.843, 5.883, -10.382], [5.91, 1.966, -9.064], [1.93, 1.959, -9.062], [5.888, 5.885, -9.016], [1.956, 5.879, -9.013], [1.955, 3.906, -7.644], [5.887, 7.858, -7.646], [5.892, 3.911, -7.644], [1.95, 7.854, -7.644], [3.922, 3.918, -6.252], [3.92, 0.003, -6.253], [0.003, 3.92, -6.243], [-0.003, 0.002, -6.243], [3.921, 5.881, -4.852], [3.921, 1.96, -4.852], [0.0, 5.881, -4.852], [0.0, 1.96, -4.852], [5.881, 1.96, -3.465], [5.881, 5.881, -3.465], [1.96, 1.96, -3.465], [1.96, 5.881, -3.465], [5.881, 3.921, -2.079], [5.881, 0.0, -2.079], [1.96, 3.921, -2.079], [1.96, 0.0, -2.079], [0.0, 0.0, -0.693], [0.0, 3.921, -0.693], [3.921, 0.0, -0.693], [3.921, 3.921, -0.693], [0.0, 1.96, 0.693], [0.0, 5.881, 0.693], [3.921, 1.96, 0.693], [3.921, 5.881, 0.693], [1.96, 5.881, 2.079], [1.96, 1.96, 2.079], [5.881, 5.881, 2.079], [5.881, 1.96, 2.079], [1.96, 0.0, 3.465], [1.96, 3.921, 3.465], [5.881, 0.0, 3.465], [5.881, 3.921, 3.465], [3.921, 3.921, 4.852], [3.921, 0.0, 4.852], [7.841, 3.921, 4.852], [7.841, 0.0, 4.852], [3.926, 5.877, 6.157], [3.902, 1.963, 6.198], [7.848, 5.878, 6.293], [7.847, 1.963, 6.338], [2.042, 5.872, 7.622], [5.815, 5.871, 7.62], [5.794, 1.965, 7.669], [2.038, 1.968, 7.727], [5.214, 7.81, 8.89], [2.649, 7.786, 8.927], [5.203, 3.947, 8.925], [2.652, 3.975, 8.97], [0.051, 1.948, 10.738], [7.856, 5.803, 10.793], [3.905, 1.939, 11.004], [5.766, 7.705, 11.226], [2.109, 7.583, 11.288], [5.674, 3.98, 11.291], [2.2, 4.096, 11.368], [0.024, 3.893, 12.505], [0.024, 7.798, 12.486], [1.974, 1.923, 12.574], [5.906, 1.921, 12.555], [5.896, 5.843, 12.7], [3.936, 7.796, 12.793], [1.982, 5.847, 12.992], [3.944, 3.878, 13.036], [0.001, 1.909, 14.424], [7.711, 5.888, 14.447], [6.008, 7.854, 14.491], [3.995, 1.78, 14.504], [1.877, 0.146, 14.513], [6.127, 3.844, 14.512], [1.769, 3.704, 14.524], [4.104, 5.976, 14.544], [0.026, 7.808, 16.209], [5.915, 1.926, 16.196], [1.982, 5.844, 16.023], [3.946, 3.876, 16.037], [5.915, 5.849, 16.4], [3.956, 7.809, 16.39], [0.024, 3.882, 16.406], [1.983, 1.92, 16.388], [3.802, 5.689, 17.99], [1.876, 7.619, 18.018], [5.727, 3.753, 18.024], [7.728, 1.785, 18.053], [6.053, 0.119, 18.061], [4.078, 2.085, 18.017], [0.191, 5.984, 18.02], [2.143, 4.053, 17.987], [5.909, 5.844, 19.564], [3.954, 7.798, 19.559], [0.021, 3.895, 19.552], [1.99, 1.924, 19.528], [3.941, 3.889, 19.948], [1.993, 5.841, 19.947], [5.904, 1.929, 19.965], [0.036, 7.8, 19.974], [1.809, 3.75, 21.455], [7.714, 5.722, 21.53], [3.829, 1.783, 21.471], [5.774, 7.615, 21.506], [4.11, 5.962, 21.526], [2.166, 0.097, 21.458], [6.046, 4.077, 21.503], [0.142, 2.073, 21.47], [3.944, 3.87, 23.135], [1.989, 5.846, 23.096], [5.908, 1.924, 23.075], [0.033, 7.821, 23.138], [1.988, 1.925, 23.259], [0.024, 3.878, 23.39], [3.952, 7.812, 23.379], [5.91, 5.845, 23.511]]}}, {"contact_face": "(100)", "contact_strains_percent": [3.1, -1.4], "area_angstrom2": 76.9, "formula": "Ge45Ir40Si53V32", "electron_barrier_eV": 0.66, "hole_barrier_eV": 0.37, "interface_energy_J_per_m2": 0.83, "rough_electron_barriers_at_the_semiconductors_upper_and_lower_faces_from_the_field_in_its_middle_eV": [0.8, 0.52], "k_mesh": [6, 2, 1], "largest_force_eV_per_angstrom": 0.053, "relaxation_settled": true, "thickest_mixed_layer_angstrom": 0.0, "contact_atoms": 72, "contact_atoms_over_3.6_angstrom_from_the_semiconductors": 42, "structure_from_the_learned_potential": {"lattice_angstrom": [[3.921, 3.921, 0.0], [-11.762, 7.841, 0.0], [1.322, -2.094, 39.482]], "species": ["Ir", "Ir", "Ir", "Ir", "Ir", "Ir", "Ir", "Ir", "V", "V", "V", "V", "V", "V", "V", "V", "Ir", "Ir", "Ir", "Ir", "Ir", "Ir", "Ir", "Ir", "Si", "Si", "Si", "Si", "Si", "Si", "Si", "Ge", "Ge", "Ge", "Ge", "Ge", "Si", "Si", "Si", "Si", "Si", "Ge", "Ge", "Ge", "Ge", "Ge", "Si", "Si", "Si", "Si", "Si", "Ge", "Ge", "Ge", "Ge", "Ge", "Si", "Si", "Si", "Si", "Si", "Ge", "Ge", "Ge", "Ge", "Ge", "Si", "Si", "Si", "Si", "Si", "Ge", "Ge", "Ge", "Ge", "Ge", "Si", "Si", "Si", "Si", "Si", "Ge", "Ge", "Ge", "Ge", "Ge", "Si", "Si", "Si", "Si", "Si", "Ge", "Ge", "Ge", "Ge", "Ge", "Si", "Si", "Si", "Si", "Si", "Ge", "Ge", "Ge", "Ge", "Ge", "Si", "Si", "Si", "Si", "Si", "Ge", "Ge", "Ge", "Ge", "Si", "Ge", "Si", "Si", "Si", "Si", "Si", "Ir", "Ir", "Ir", "Ir", "Ir", "Ir", "Ir", "Ir", "V", "V", "V", "V", "V", "V", "V", "V", "Ir", "Ir", "Ir", "Ir", "Ir", "Ir", "Ir", "Ir", "V", "V", "V", "V", "V", "V", "V", "V", "Ir", "Ir", "Ir", "Ir", "Ir", "Ir", "Ir", "Ir", "V", "V", "V", "V", "V", "V", "V", "V"], "cartesian_positions_angstrom": [[1.038, 1.222, -16.407], [-8.58, 6.927, -16.392], [-5.794, 4.129, -16.376], [-1.763, 4.037, -16.384], [2.995, 3.177, -16.361], [-6.625, 8.882, -16.345], [-3.82, 6.091, -16.329], [0.181, 5.989, -16.324], [0.551, 3.635, -15.234], [-1.417, 1.642, -15.221], [-6.168, 6.473, -15.163], [-4.251, 8.398, -15.157], [-3.743, 4.082, -14.675], [-6.669, 10.904, -14.678], [-8.639, 8.966, -14.645], [-1.826, 6.071, -14.511], [0.688, 1.604, -13.712], [-8.206, 6.53, -13.659], [2.561, 3.552, -13.587], [-6.116, 4.47, -13.567], [-1.434, 3.613, -13.574], [-6.271, 8.478, -13.437], [-4.151, 6.377, -13.424], [0.524, 5.606, -13.37], [-9.778, 7.954, -12.429], [-7.552, 10.24, -12.383], [-4.14, 3.911, -12.269], [-1.164, 1.542, -12.25], [-4.159, 8.439, -12.204], [0.531, 3.535, -12.149], [-7.596, 7.67, -11.562], [-3.944, 5.886, -10.794], [0.011, 5.955, -10.679], [-0.043, 2.169, -10.22], [-7.785, 5.735, -10.181], [-7.798, 9.64, -10.134], [-1.992, 5.885, -9.295], [-5.719, 5.838, -9.084], [-2.084, 2.095, -9.043], [-9.825, 9.762, -8.931], [-5.821, 9.79, -8.855], [-1.904, 7.78, -7.732], [-2.027, 4.036, -7.677], [1.916, 3.985, -7.666], [-5.823, 7.765, -7.599], [-9.808, 7.837, -7.513], [-0.056, 0.009, -6.228], [-3.851, 7.829, -6.26], [-7.799, 7.831, -6.217], [-0.046, 3.939, -6.271], [-3.939, 3.923, -6.251], [0.0, 1.96, -4.852], [-7.841, 5.881, -4.852], [-7.841, 9.802, -4.852], [0.0, 5.881, -4.852], [-3.921, 5.881, -4.852], [-5.881, 9.802, -3.465], [-1.96, 5.881, -3.465], [-5.881, 5.881, -3.465], [1.96, 1.96, -3.465], [-1.96, 1.96, -3.465], [-9.802, 7.841, -2.079], [-5.881, 3.921, -2.079], [-5.881, 7.841, -2.079], [1.96, 3.921, -2.079], [-1.96, 3.921, -2.079], [-3.921, 7.841, -0.693], [0.0, 3.921, -0.693], [-3.921, 3.921, -0.693], [-7.841, 7.841, -0.693], [0.0, 0.0, -0.693], [-7.841, 5.881, 0.693], [0.0, 5.881, 0.693], [-3.921, 5.881, 0.693], [-7.841, 9.802, 0.693], [0.0, 1.96, 0.693], [-1.96, 5.881, 2.079], [1.96, 1.96, 2.079], [-1.96, 1.96, 2.079], [-5.881, 5.881, 2.079], [-5.881, 9.802, 2.079], [-5.881, 3.921, 3.465], [1.96, 3.921, 3.465], [-1.96, 3.921, 3.465], [-5.881, 7.841, 3.465], [-9.802, 7.841, 3.465], [0.0, 3.921, 4.852], [-7.841, 7.841, 4.852], [0.0, 0.0, 4.852], [-3.921, 3.921, 4.852], [-3.921, 7.841, 4.852], [0.066, 5.863, 6.254], [-7.898, 9.819, 6.271], [0.029, 1.957, 6.261], [-3.908, 5.877, 6.214], [-7.888, 5.882, 6.221], [-5.903, 5.88, 7.543], [-1.927, 5.804, 7.576], [-5.928, 9.889, 7.629], [-1.885, 1.908, 7.694], [1.921, 1.966, 7.752], [-1.915, 7.797, 8.859], [-6.037, 7.87, 8.873], [-1.883, 3.883, 9.051], [-9.822, 7.85, 9.186], [1.985, 3.921, 9.204], [-3.984, 7.806, 10.031], [-3.914, 3.791, 10.323], [-7.801, 8.14, 10.521], [0.0, 4.111, 10.584], [-7.852, 11.701, 10.706], [-7.777, 5.896, 11.221], [-3.901, 5.871, 11.348], [0.131, 2.086, 11.803], [-0.031, 6.032, 12.088], [-5.864, 5.642, 12.687], [-6.354, 8.06, 13.064], [-7.872, 11.224, 13.127], [-9.734, 9.406, 13.202], [-1.958, 2.578, 13.357], [-2.831, 6.313, 13.373], [-8.508, 5.786, 13.446], [-0.07, 1.596, 14.486], [-9.803, 7.406, 14.544], [-2.897, 8.405, 14.572], [-0.788, 6.303, 14.59], [-7.787, 9.308, 14.621], [1.937, 3.551, 14.648], [-2.808, 4.346, 14.691], [-4.92, 6.48, 14.728], [-0.49, 3.968, 15.615], [-7.349, 6.91, 15.638], [-5.375, 8.816, 15.674], [-2.441, 1.943, 15.758], [-2.85, 6.405, 16.261], [-4.837, 4.427, 16.267], [-7.842, 11.355, 16.255], [-9.806, 9.38, 16.257], [-9.367, 6.966, 17.376], [-7.418, 8.935, 17.392], [-7.261, 4.867, 17.4], [-0.411, 1.934, 17.4], [-0.541, 5.978, 17.421], [1.532, 3.882, 17.447], [-5.3, 6.818, 17.448], [-2.497, 4.019, 17.462], [-9.79, 9.326, 18.609], [-2.949, 6.398, 18.632], [-7.841, 11.297, 18.609], [-4.899, 4.434, 18.626], [-7.343, 6.895, 19.069], [-0.483, 3.954, 19.097], [-5.373, 8.854, 19.07], [-2.436, 1.991, 19.094], [-9.703, 7.283, 20.252], [-2.843, 4.345, 20.291], [-7.738, 9.246, 20.259], [-0.882, 6.306, 20.269], [-0.086, 1.593, 20.249], [-4.988, 6.488, 20.29], [1.873, 3.551, 20.275], [-3.026, 8.452, 20.272], [-0.492, 3.945, 21.446], [-5.396, 8.836, 21.463], [-2.453, 1.979, 21.451], [-7.355, 6.885, 21.461], [-9.796, 9.35, 21.905], [-2.922, 6.394, 21.935], [-7.842, 11.322, 21.911], [-4.878, 4.424, 21.941]]}, "structure_relaxed_in_r2scan": {"lattice_angstrom": [[3.921, 3.921, 0.0], [-11.762, 7.841, 0.0], [1.379, -2.081, 39.476]], "species": ["Ir", "Ir", "Ir", "Ir", "Ir", "Ir", "Ir", "Ir", "V", "V", "V", "V", "V", "V", "V", "V", "Ir", "Ir", "Ir", "Ir", "Ir", "Ir", "Ir", "Ir", "Si", "Si", "Si", "Si", "Si", "Si", "Si", "Ge", "Ge", "Ge", "Ge", "Ge", "Si", "Si", "Si", "Si", "Si", "Ge", "Ge", "Ge", "Ge", "Ge", "Si", "Si", "Si", "Si", "Si", "Ge", "Ge", "Ge", "Ge", "Ge", "Si", "Si", "Si", "Si", "Si", "Ge", "Ge", "Ge", "Ge", "Ge", "Si", "Si", "Si", "Si", "Si", "Ge", "Ge", "Ge", "Ge", "Ge", "Si", "Si", "Si", "Si", "Si", "Ge", "Ge", "Ge", "Ge", "Ge", "Si", "Si", "Si", "Si", "Si", "Ge", "Ge", "Ge", "Ge", "Ge", "Si", "Si", "Si", "Si", "Si", "Ge", "Ge", "Ge", "Ge", "Ge", "Si", "Si", "Si", "Si", "Si", "Ge", "Ge", "Ge", "Ge", "Si", "Ge", "Si", "Si", "Si", "Si", "Si", "Ir", "Ir", "Ir", "Ir", "Ir", "Ir", "Ir", "Ir", "V", "V", "V", "V", "V", "V", "V", "V", "Ir", "Ir", "Ir", "Ir", "Ir", "Ir", "Ir", "Ir", "V", "V", "V", "V", "V", "V", "V", "V", "Ir", "Ir", "Ir", "Ir", "Ir", "Ir", "Ir", "Ir", "V", "V", "V", "V", "V", "V", "V", "V"], "cartesian_positions_angstrom": [[1.064, 1.203, -16.402], [-8.598, 6.938, -16.39], [-5.809, 4.122, -16.387], [-1.74, 4.01, -16.4], [3.01, 3.171, -16.369], [-6.636, 8.886, -16.34], [-3.829, 6.075, -16.308], [0.196, 5.972, -16.332], [0.593, 3.674, -15.252], [-1.361, 1.661, -15.234], [-6.185, 6.475, -15.181], [-4.275, 8.4, -15.192], [-3.729, 4.036, -14.74], [-6.676, 10.913, -14.665], [-8.66, 8.976, -14.656], [-1.829, 6.06, -14.558], [0.724, 1.617, -13.705], [-8.227, 6.531, -13.663], [2.593, 3.596, -13.58], [-6.144, 4.404, -13.625], [-1.39, 3.68, -13.607], [-6.251, 8.445, -13.439], [-4.14, 6.268, -13.335], [0.554, 5.7, -13.208], [-9.776, 7.948, -12.402], [-7.53, 10.244, -12.394], [-4.339, 3.931, -12.261], [-1.136, 1.602, -12.241], [-4.138, 8.428, -12.245], [0.562, 3.532, -12.183], [-7.521, 7.596, -11.597], [-3.95, 5.872, -10.738], [0.049, 6.023, -10.631], [-0.055, 2.266, -10.212], [-7.788, 5.666, -10.19], [-7.827, 9.57, -10.183], [-1.979, 5.886, -9.27], [-5.744, 5.817, -9.051], [-2.056, 2.107, -8.985], [-9.837, 9.762, -8.953], [-5.842, 9.761, -8.891], [-1.897, 7.772, -7.699], [-2.027, 4.047, -7.639], [1.935, 3.968, -7.662], [-5.84, 7.765, -7.597], [-9.81, 7.823, -7.55], [-0.036, 0.006, -6.23], [-3.866, 7.825, -6.257], [-7.816, 7.827, -6.224], [-0.029, 3.94, -6.268], [-3.936, 3.926, -6.224], [0.0, 1.96, -4.852], [-7.841, 5.881, -4.852], [-7.841, 9.802, -4.852], [0.0, 5.881, -4.852], [-3.921, 5.881, -4.852], [-5.881, 9.802, -3.465], [-1.96, 5.881, -3.465], [-5.881, 5.881, -3.465], [1.96, 1.96, -3.465], [-1.96, 1.96, -3.465], [-9.802, 7.841, -2.079], [-5.881, 3.921, -2.079], [-5.881, 7.841, -2.079], [1.96, 3.921, -2.079], [-1.96, 3.921, -2.079], [-3.921, 7.841, -0.693], [0.0, 3.921, -0.693], [-3.921, 3.921, -0.693], [-7.841, 7.841, -0.693], [0.0, 0.0, -0.693], [-7.841, 5.881, 0.693], [0.0, 5.881, 0.693], [-3.921, 5.881, 0.693], [-7.841, 9.802, 0.693], [0.0, 1.96, 0.693], [-1.96, 5.881, 2.079], [1.96, 1.96, 2.079], [-1.96, 1.96, 2.079], [-5.881, 5.881, 2.079], [-5.881, 9.802, 2.079], [-5.881, 3.921, 3.465], [1.96, 3.921, 3.465], [-1.96, 3.921, 3.465], [-5.881, 7.841, 3.465], [-9.802, 7.841, 3.465], [0.0, 3.921, 4.852], [-7.841, 7.841, 4.852], [0.0, 0.0, 4.852], [-3.921, 3.921, 4.852], [-3.921, 7.841, 4.852], [0.048, 5.864, 6.256], [-7.902, 9.817, 6.267], [0.01, 1.959, 6.248], [-3.911, 5.881, 6.217], [-7.878, 5.887, 6.211], [-5.902, 5.898, 7.545], [-1.94, 5.827, 7.587], [-5.916, 9.88, 7.599], [-1.904, 1.901, 7.684], [1.898, 1.965, 7.727], [-1.938, 7.83, 8.871], [-6.028, 7.89, 8.873], [-1.905, 3.881, 9.025], [-9.834, 7.845, 9.133], [1.971, 3.91, 9.198], [-3.992, 7.869, 10.069], [-3.925, 3.849, 10.304], [-7.834, 8.244, 10.457], [-0.037, 4.066, 10.563], [-7.843, 11.647, 10.686], [-7.742, 6.011, 11.229], [-3.858, 5.922, 11.371], [0.188, 2.043, 11.79], [-0.041, 6.033, 11.985], [-5.848, 5.62, 12.703], [-6.285, 8.043, 13.171], [-7.855, 11.226, 13.113], [-9.715, 9.399, 13.171], [-2.101, 2.521, 13.407], [-2.747, 6.289, 13.387], [-8.486, 5.778, 13.431], [-0.106, 1.6, 14.444], [-9.794, 7.41, 14.532], [-2.837, 8.392, 14.561], [-0.628, 6.26, 14.514], [-7.799, 9.324, 14.6], [1.922, 3.532, 14.64], [-2.705, 4.354, 14.726], [-4.844, 6.463, 14.72], [-0.466, 3.935, 15.667], [-7.322, 6.933, 15.628], [-5.336, 8.83, 15.639], [-2.375, 1.942, 15.87], [-2.797, 6.42, 16.276], [-4.784, 4.432, 16.267], [-7.814, 11.319, 16.253], [-9.8, 9.367, 16.266], [-9.329, 6.958, 17.364], [-7.369, 8.914, 17.374], [-7.224, 4.876, 17.37], [-0.352, 1.912, 17.406], [-0.494, 5.974, 17.415], [1.597, 3.856, 17.455], [-5.274, 6.83, 17.416], [-2.445, 4.023, 17.476], [-9.713, 9.319, 18.594], [-2.913, 6.402, 18.607], [-7.777, 11.292, 18.582], [-4.853, 4.441, 18.593], [-7.297, 6.884, 19.072], [-0.433, 3.952, 19.114], [-5.323, 8.85, 19.072], [-2.394, 1.986, 19.113], [-9.651, 7.28, 20.243], [-2.796, 4.344, 20.297], [-7.687, 9.244, 20.249], [-0.833, 6.306, 20.25], [-0.037, 1.591, 20.237], [-4.933, 6.479, 20.275], [1.923, 3.55, 20.272], [-2.97, 8.445, 20.255], [-0.441, 3.947, 21.432], [-5.335, 8.838, 21.424], [-2.396, 1.986, 21.432], [-7.286, 6.89, 21.421], [-9.746, 9.322, 21.898], [-2.876, 6.405, 21.94], [-7.789, 11.308, 21.918], [-4.841, 4.421, 21.953]]}}], "notes_on_the_results": {"notes": ["the chemical potentials given are in the middle of the range that the two crystals allow; the search could add or remove atoms at those, as if from a reservoir, and the interface energy includes what that gained; had the two crystals been their only source, with pure elements left over, the same cells would give about 1.2 J/m², or less if those elements reacted in turn", "at hole barriers under 0.13 eV the Fermi level is inside r²SCAN's own valence band, whose holes may hold the barrier up"]}, "run_times": ["structure search with the learned potential PET-MAD, 6 runs (97 to 208 atoms): 661 to 1,161 s each on 16 vCPUs (AMD EPYC).", "r²SCAN relaxation in our DFT code, 2 runs (143 to 170 atoms): 300 to 695 s each on 16 vCPUs (AMD EPYC).", "r²SCAN single point in our DFT code (143 atoms): 864 s on 16 vCPUs (AMD EPYC).", "r²SCAN single point in our DFT code (170 atoms): 223 s on 16 vCPUs (AMD EPYC)."]}